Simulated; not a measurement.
{"formula": "SrPd2Ge2", "space_group": "I4/mmm", "property": "phonon-limited electrical resistivity", "method": {"name": "Harmonic phonons and their coupling to the electrons by linear response in r²SCAN, without spin–orbit coupling, and then the Boltzmann equation, whose result our own script scales to the converged plasma energy", "program": "dft", "known_error": "In our tests it gave 0.35 to 1.6 times the measured resistivities of 37 compounds, and typically 0.85 times."}, "notes": ["The mesh of phonons stands for a supercell 12 Å wide. The electrons' smearing of 0.4 eV, with which the phonons were calculated, can hide a weak charge-density wave. For the sums over the Fermi surface, the phonons and their coupling were interpolated onto a much denser mesh.", "The resistivity that is given without an axis is the inverse of the conductivity's mean over directions, the mean free path is a mean too, and the plasma energy a root mean square.", "Spin fluctuations are left out, and if they are strong here they would add to the resistivity.", "In our tests on 20 superconductors, λ in r²SCAN was typically 1.5 times the value inferred from experiment."], "caution": "Some of these results are doubtful; see the notes after them.", "structure": {"cell": {"a": 4.41, "c": 10.233}, "sites": [["Sr", "2a", 0, 0, 0], ["Pd", "4d", 0, 0.5, 0.25], ["Ge", "4e", 0, 0, 0.3702]], "relaxed_in": "r²SCAN", "starting_structure": "a calculated one from the Materials Project"}, "values": {"resistivity_300K_microohm_cm": 31, "resistivity_by_axis_300K_microohm_cm": {"a": 35, "c": 26}, "resistivity_rise_300K_percent_per_K": 0.34, "resistivity_77K_microohm_cm": 6.6, "resistivity_of_8nm_wire_along_best_of_three_axes_300K_microohm_cm": 36, "current_weighted_mean_free_path_300K_nm": 4.1, "drude_lifetime_300K_fs": 5.3, "electronic_thermal_conductivity_by_wiedemann_franz_300K_W_per_m_K": 24, "plasma_energy_eV": 5.5, "plasma_energy_by_axis_eV": {"a": 5.4, "c": 5.6}, "root_mean_square_fermi_speed_1e6_m_per_s": 0.65, "states_of_both_spins_at_fermi_level_per_eV_per_atom": 0.53, "electron_phonon_coupling_lambda": 0.76, "transport_electron_phonon_coupling": 0.82, "phonon_energy_below_which_half_of_the_transport_coupling_lies_meV": 7.8, "phonon_energy_below_which_half_of_the_resistivity_at_77K_lies_meV": 6.8}, "ground_state": {"method": "r²SCAN", "program": "dft", "energy_above_hull_meV_per_atom": 0, "magnetic_order": "none"}, "notes_on_the_results": {"notes": ["In μΩ cm, the resistivity is 1207 times the transport coupling, λ_tr, over the square of the plasma energy in eV, times 0.98 for how fully 300 K excites the phonons, and times 0.95 for the rest: the current favours the states that scatter least, and the bands change within kT of the Fermi level. The rise with temperature and the value at 77 K are by Ziman's formula, which at 77 K lay 10 to 80% above the full Boltzmann equation in our tests.", "The wire is a square one along c, the best of three directions at right angles, whose walls scatter every electron diffusely. Wires in other directions may differ: in our two tests on cubic metals, they gave up to 7% more in NiAl, and about twice as much in ReO₃.", "The mean free path isn't scaled to the converged plasma energy, and its convergence with the mesh for the Fermi surface wasn't checked. With an eighth of the points on the mesh for the Fermi surface, the resistivity comes out within 1%, and the wire's differs by under 1%. The full mesh's density of states is within 3% of the converged one. The phonons' own mesh wasn't refined. At q = (0.5, 0, 0.5) in the reciprocal axes of the cell that is given, where a distortion would double the primitive cell, the phonons are merely interpolated, so an instability there could be missed."]}, "run_times": {"this_property": ["r²SCAN single point, 2 runs (5 atoms): 3 s (5×5×5 k-mesh) and 11 s (864 k-points) on 4 vCPUs (AMD EPYC).", "r²SCAN relaxation, 2 runs (5 atoms, 5 steps): 7 s (400 k-points) and 15 s (864 k-points) on 4 vCPUs (AMD EPYC).", "r²SCAN DFPT electron–phonon coupling with its ground state, Boltzmann resistivity and Eliashberg equations (5 atoms, 432 k-points, 16-point q-mesh, 8,192-point fine k- and q-mesh): 14 min on 60 vCPUs (AMD EPYC).", "Together these used 14 vCPU-hours."]}}